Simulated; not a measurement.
{"formula": "TaNS", "space_group": "R-3m", "property": "Bader charges", "method": {"name": "r²SCAN+rVV10, with Bader's analysis of the density", "program": "our DFT code", "known_error": "In our tests on over 100 crystals, our DFT code's and VASP's mean charges of an element differed by 0.01 e in the median, and by about 0.3 e at most, in perchlorates, where our DFT code's match a calculation with all the electrons."}, "notes": ["A Bader charge is not an oxidation state: in a salt it's usually smaller, and in an alloy it also counts how the atoms share the space.", "Our own script averages the atoms' charges, and gives any maximum of the density on a bond between two like atoms of a non-metal or metalloid to those atoms.", "The values leave out spin–orbit coupling."], "caution": "The crystal's structure or ground state is in some doubt; see the notes after the results.", "structure": {"cell": {"a": 3.433, "c": 27.318}, "sites": [["Ta", "6c", 0, 0, 0.217], ["N", "6c", 0, 0, 0.1384], ["S", "6c", 0, 0, 0.391]], "relaxed_in": "r²SCAN+rVV10", "starting_structure": "a calculated one from the Alexandria database"}, "values": {"mean_charges_e": {"Ta": 2.5, "N": -1.58, "S": -0.91}, "mean_basin_volumes_Å3": {"Ta": 10.2, "N": 11.0, "S": 25.2}}, "ground_state": {"method": "r²SCAN+rVV10", "program": "our DFT code", "energy_above_hull_meV_per_atom": 0, "magnetic_order": "none"}, "notes_on_the_results": {"notes": ["The remaining notes are on the crystal's structure and ground state.", "The crystal's relaxation moved far from the starting structure.", "At its size, the gap in r²SCAN+rVV10 is typically 20 to 40% too narrow, by our tests, and can be under half the real one."]}, "run_times": {"this_property": ["Our DFT code, r²SCAN+rVV10 single point with Bader charges (6 atoms, 432 k-points): 13 s on 4 vCPUs (AMD EPYC)."]}}